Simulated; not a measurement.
{"formula": "Tl3Ce2MnS6", "space_group": "C2/m", "property": "altermagnetism and spin splitting", "method": {"name": "r²SCAN+rVV10", "program": "dft", "known_error": "Its classing of a given order agreed with a second analysis for all 137 antiferromagnets in our tests, so it is as sure as the calculated order and structure."}, "notes": ["These values belong to the calculated collinear order, which may well not be the real one, and another order would have others.", "The values leave out spin–orbit coupling.", "The remaining notes are on the crystal's structure and ground state.", "r²SCAN leaves the 4f electron of trivalent Ce at the Fermi level, which can make an insulator a metal. A partly filled 4f shell has several states in r²SCAN, and a calculation can end in one that is up to 0.1 eV per atom above the lowest.", "Without a U, r²SCAN+rVV10 can turn an insulating sulfide or selenide with moments into a metal, as r²SCAN did GaV₄S₈ in our tests, though most such metals had no gap in HSE06 either.", "r²SCAN+rVV10 can give a metal moments that are too large, or that the real one lacks, and can choose the wrong order."], "caution": "The crystal's structure or ground state is in some doubt; see the notes after the results.", "structure": {"cell": {"a": 6.922, "b": 11.965, "c": 7.784, "beta": 107.28}, "sites": [["Tl", "2a", 0, 0, 0], ["Tl", "4g", 0, 0.3318, 0], ["Ce", "4h", 0, 0.1666, 0.5], ["Mn", "2d", 0, 0.5, 0.5], ["S", "4i", 0.2455, 0, 0.7017], ["S", "8j", 0.2259, 0.3402, 0.6976]], "relaxed_in": "r²SCAN+rVV10", "starting_structure": "a calculated one from the Alexandria database"}, "values": {"is_altermagnet": false, "largest_spin_moment_within_a_sphere_μB": 4.4}, "ground_state": {"method": "r²SCAN+rVV10", "program": "dft", "energy_above_hull_meV_per_atom": 38, "magnetic_order": "antiferromagnetic", "kind_of_order_is_decided_in_this_method": false}, "notes_on_the_results": {"notes": ["In the calculated order, Mn spins are opposed in 2/3 of the Mn–Mn pairs at 6.92 Å and in none at 7.78 Å. In the calculated order, Ce spins are opposed in 2/3 of the Ce–Ce pairs at 3.99 Å. The real crystal's pattern can be another.", "It isn't an altermagnet, since a translation takes one spin's atoms to the other's, which makes the two spins' bands the same at every k-point. None of the orders that were searched is one.", "The remaining notes are on the crystal's structure and ground state.", "The magnetic order is undecided, since the lowest states are too close to rank with confidence.", "The ground state's Fermi level lies less than 0.1 eV above a gap of about 0.5 eV, with 2 electrons between them for every 24 atoms, and less than 0.1 eV below a gap of about 0.6 eV, with 2 holes between them for every 24 atoms."]}}